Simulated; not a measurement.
{"formula": "WCo3", "space_group": "P6_3/mmc", "property": "lattice thermal conductivity", "of": {"temperature_K": 600}, "method": {"name": "the phonons' Boltzmann equation with three-phonon, four-phonon and isotope scattering but none by electrons or spins, and wave-like tunnelling between branches, on forces from r²SCAN", "program": "The DFT code, phono3py 4.13 and FourPhonon 1.3, with our own scripts for the force constants", "known_error": "In our test on six metals, against the lattice's part in published calculations that have the electrons' scattering, three came within 15% and three were about 2 to 4 times too high, and four carbides and nitrides that we checked for their high values were 4 to 9 times too high."}, "notes": ["The conductivity is a mean over directions, for the perfect lattice as it is at 0 K, whether or not that survives to this temperature.", "The force constants were fitted to the forces in 40 randomly displaced supercells, without the long-range forces of Born charges, which need a gap.", "In r²SCAN the crystal has no gap, or one of under 0.1 eV. Heat that electrons carry, which is most of a good metal's, is left out, and so is their scattering of phonons. In our test, InAs, InSb and black phosphorus, whose calculated gaps are under 0.1 eV, came within 13% of their measured conductivities. Cu, TiC and θ-TaN came within 15% of the lattice's part in published calculations that have that scattering, but W was 4 times as high. Al was about 2 to 3.5 times as high as published even without it. TiN, HfN, TaC and NbC, which were checked for their high values, were 4 to 9 times as high as published lattice parts.", "The strongest bonds set the cubic forces' share, which says little of a loosely held atom.", "The carriers' medians are weighted by the heat that each mode carries, and that of the free path needn't be the product of the other two. These medians follow whichever modes still carry the heat, so more scattering can raise them.", "Branches are counted from the lowest at each wavevector.", "The phonons' mesh has 1,573 wavevectors, and a listed mode's share of the heat is that of all its equivalent wavevectors together. The modes nearest Γ also stand for the longer waves that the mesh misses, so their shares, and those of the lowest frequencies, depend on the mesh.", "Tunnelling between branches is in the conductivity, and is left out of the shares of the heat and of the medians. Tunnelling isn't calculated again for any figure in grains, with one isotope or without four-phonon scattering.", "The grains' walls are taken to scatter every phonon.", "The heat capacity and the diffusivity too are the vibrations' alone.", "The supercells' electrons are smeared by 0.2 eV, which weakens any anomaly that comes from the Fermi surface.", "Wavevectors q are in the reciprocal axes of the conventional cell.", "The values leave out spin–orbit coupling.", "The remaining notes are on the crystal's structure and ground state.", "r²SCAN puts the magnetic metals Cr, Fe and Co too low in energy beside many of their compounds, so one that has been made can seem unstable, most of all where that element is among its competing phases.", "A non-collinear magnetic order, of which none was calculated, may be lower.", "r²SCAN can give a metal moments that are too large, or that the real one lacks, and can choose the wrong order."], "caution": "Some of these results are doubtful; see the notes after them.", "structure": {"cell": {"a": 5.071, "c": 4.131}, "sites": [["W", "2c", "1/3", "2/3", 0.25], ["Co", "6h", 0.8373, 0.6746, 0.25]], "relaxed_in": "r²SCAN", "starting_structure": "a measured one from the Crystallography Open Database"}, "values": {"conductivity_W_per_m_K": 9.0, "conductivity_by_axis_W_per_m_K": {"a": 8.1, "b": 8.1, "c": 11}, "isotopically_pure_conductivity_W_per_m_K": 9.0, "conductivity_in_100_nm_grains_W_per_m_K": 7.1, "lattice_thermal_diffusivity_mm2_per_s": 2.5, "isochoric_heat_capacity_MJ_per_m3_K": 3.52, "heat_carriers": {"median_free_path_nm": 12, "median_speed_km_per_s": 2.2, "median_lifetime_ps": 5.8, "percent_of_heat_capacity_that_carries_half_the_heat": 4.2}, "frequency_below_which_heat_is_carried_cm-1": {"50%": 111, "90%": 234}, "percent_of_heat_by_frequency_cm-1": {"0 to 50": 23, "50 to 100": 21, "100 to 150": 29, "150 to 200": 5, "200 to 250": 16, "250 to 300": 6}, "percent_of_heat_by_branch": {"1": 18, "2": 18, "3": 20, "4": 4, "5": 8, "6": 5, "7 to 24": 27}, "modes_that_carry_the_most_heat": [{"branch": 3, "at": "q = (1/11, 0, 1/13)", "equivalent_wavevectors": 12, "frequency_cm-1": 50, "speed_km_per_s": 5.2, "lifetime_ps": 22, "percent_of_heat": 3.8}, {"branch": 3, "at": "q = (1/11, 0, 0)", "equivalent_wavevectors": 6, "frequency_cm-1": 40, "speed_km_per_s": 5.7, "lifetime_ps": 30, "percent_of_heat": 3.5}, {"branch": 2, "at": "q = (1/11, 0, 1/13)", "equivalent_wavevectors": 12, "frequency_cm-1": 34, "speed_km_per_s": 3.6, "lifetime_ps": 24, "percent_of_heat": 1.9}, {"branch": 1, "at": "q = (1/11, 0, 0)", "equivalent_wavevectors": 6, "frequency_cm-1": 20, "speed_km_per_s": 2.9, "lifetime_ps": 56, "percent_of_heat": 1.8}, {"branch": 3, "at": "q = (0, 0, 1/13)", "equivalent_wavevectors": 2, "frequency_cm-1": 36, "speed_km_per_s": 5.7, "lifetime_ps": 44, "percent_of_heat": 1.6}, {"branch": 1, "at": "q = (1/11, 0, 1/13)", "equivalent_wavevectors": 12, "frequency_cm-1": 29, "speed_km_per_s": 3.0, "lifetime_ps": 27, "percent_of_heat": 1.5}, {"branch": 2, "at": "q = (1/11, 0, 0)", "equivalent_wavevectors": 6, "frequency_cm-1": 22, "speed_km_per_s": 3.1, "lifetime_ps": 36, "percent_of_heat": 1.3}, {"branch": 3, "at": "q = (1/11, 1/11, 1/13)", "equivalent_wavevectors": 12, "frequency_cm-1": 73, "speed_km_per_s": 5.0, "lifetime_ps": 8.7, "percent_of_heat": 1.1}], "heat_capacity_weighted_anharmonic_linewidth_percent_of_frequency": 0.89, "cubic_forces_at_classical_thermal_displacements_percent_of_harmonic": 17, "four_phonon_percent_of_heat_carrying_phonons_scattering": 9, "tunnelling_percent_of_conductivity": 2}, "ground_state": {"method": "r²SCAN", "program": "dft", "energy_above_hull_meV_per_atom": 88, "magnetic_order": "antiferromagnetic"}, "notes_on_the_results": {"notes": ["The forces are those of the antiferromagnetic state that was calculated, at 0 K. Its spins then have less symmetry than the crystal, so the fit averages the force constants over their domains, and misses the harmonic forces by 3.7%. Heat that the spins carry is left out, and so is their scattering of phonons. That scattering would lower the lattice's part, above all where the spins are disordered.", "The conductivity would be 11% higher without four-phonon scattering, and 2% lower in the relaxation-time approximation.", "Our own correction for the longest sound waves, which phono3py's mesh samples poorly, gives 7% of the conductivity.", "A separate calculation of its harmonic spectrum, by frozen waves, found no imaginary mode at its own wavevectors.", "The remaining notes are on the crystal's structure and ground state.", "Learned potentials relaxed some other structures of this formula and put them higher, and DFT didn't calculate them, so one may still be lower.", "In its magnetic order, a distortion strains the crystal by up to 0.6% and shifts atoms by up to 0.01 Å, which is averaged out in the structure that is given."]}, "run_times": {"this_property": ["Drawing of randomly displaced supercells: 2 s on 4 vCPUs (Intel Xeon).", "r²SCAN single point, 42 runs (spin-polarised): from 91 s (48 atoms, 36 k-points) to 4.4 min (80 atoms, 36 k-points) on 16 vCPUs (AMD EPYC), summing to 1.9 h.", "r²SCAN single point, 2 runs (80 atoms, 4×4×4 k-mesh, spin-polarised): 3.9 min each on 32 vCPUs (AMD EPYC).", "phono3py and FourPhonon, phonon Boltzmann transport with three-phonon scattering and randomly sampled four-phonon processes, after a fit of force constants to given forces (8 atoms, 1,573 three-phonon q-points): 3.0 min on 16 vCPUs (AMD EPYC).", "Together these used 35 vCPU-hours."]}}